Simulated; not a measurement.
{"formula": "C16H11N3", "space_group": "P-1", "property": "Bader charges", "method": {"name": "r²SCAN+rVV10, with Bader's analysis of the density", "program": "our DFT code", "known_error": "In our tests on over 100 crystals, our DFT code's and VASP's mean charges of an element differed by 0.01 e in the median, and by about 0.3 e at most, in perchlorates, where our DFT code's match a calculation with all the electrons."}, "notes": ["Sites are numbered by element in the order of the structure's list, and are given only where an element's atoms differ by 0.05 e or more.", "A Bader charge is not an oxidation state: in a salt it's usually smaller, and in an alloy it also counts how the atoms share the space.", "Our own script averages the atoms' charges, and gives any maximum of the density on a bond between two like atoms of a non-metal or metalloid to those atoms."], "caution": "The crystal's structure or ground state is in some doubt; see the notes after the results.", "values": {"mean_charges_e": {"C": 0.13, "H": 0.07, "N": -0.98}, "charges_of_unlike_sites_e": {"C1": 0.01, "C2": 0.0, "C3": -0.03, "C4": -0.05, "C5": 0.34, "C6": -0.02, "C7": 0.0, "C8": 0.0, "C9": -0.03, "C10": -0.05, "C11": -0.04, "C12": -0.03, "C13": -0.03, "C14": 1.06, "C15": -0.03, "C16": 1.04, "H1": 0.07, "H2": 0.05, "H3": 0.05, "H4": 0.06, "H5": 0.05, "H6": 0.14, "H7": 0.08, "H8": 0.05, "H9": 0.05, "H10": 0.06, "H11": 0.12, "N1": -0.93, "N2": -0.75, "N3": -1.25}, "mean_basin_volumes_Å3": {"C": 10.3, "H": 6.6, "N": 14.3}}, "structure": {"cell": {"a": 8.393, "b": 8.901, "c": 8.845, "alpha": 62.94, "beta": 76.4, "gamma": 76.71}, "sites": [["C", "2i", 0.0095, 0.2608, 0.0216], ["C", "2i", 0.0217, 0.801, 0.257], ["C", "2i", 0.0253, 0.297, 0.1574], ["C", "2i", 0.0444, 0.8347, 0.3924], ["C", "2i", 0.122, 0.2534, 0.7443], ["C", "2i", 0.1333, 0.7933, 0.9784], ["C", "2i", 0.1424, 0.2852, 0.8796], ["C", "2i", 0.1529, 0.8237, 0.1137], ["C", "2i", 0.1647, 0.352, 0.1559], ["C", "2i", 0.1881, 0.8865, 0.3867], ["C", "2i", 0.2869, 0.3399, 0.8842], ["C", "2i", 0.2973, 0.3715, 0.0188], ["C", "2i", 0.3001, 0.8765, 0.114], ["C", "2i", 0.3146, 0.4212, 0.4891], ["C", "2i", 0.3179, 0.9068, 0.2467], ["C", "2i", 0.4449, 0.2194, 0.4297], ["H", "2i", 0.0544, 0.1779, 0.501], ["H", "2i", 0.0787, 0.7157, 0.7402], ["H", "2i", 0.1738, 0.3851, 0.2571], ["H", "2i", 0.2029, 0.9145, 0.4894], ["H", "2i", 0.2324, 0.8121, 0.8702], ["H", "2i", 0.2677, 0.5432, 0.4931], ["H", "2i", 0.3894, 0.3596, 0.7801], ["H", "2i", 0.3985, 0.8917, 0.0059], ["H", "2i", 0.408, 0.4147, 0.019], ["H", "2i", 0.4306, 0.947, 0.2462], ["H", "2i", 0.4673, 0.8531, 0.6319], ["N", "2i", 0.2523, 0.2769, 0.6028], ["N", "2i", 0.3364, 0.1445, 0.5654], ["N", "2i", 0.4368, 0.3893, 0.3778]], "relaxed_in": "r²SCAN+rVV10", "starting_structure": "a measured one from the Crystallography Open Database"}, "ground_state": {"method": "r²SCAN+rVV10", "program": "our DFT code", "energy_above_hull_meV_per_atom": 217, "magnetic_order": "none"}, "notes_on_the_results": {"notes": ["The remaining notes are on the crystal's structure and ground state.", "In our tests on crystals of molecules, so narrow a gap in r²SCAN+rVV10 was typically 25 to 40% narrower than HSE06's, which may itself be too narrow."]}, "run_times": {"this_property": ["Our DFT code, r²SCAN+rVV10 single point with Bader charges (60 atoms, 80 k-points): 41 s on 16 vCPUs (Intel Xeon)."]}}